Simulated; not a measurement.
{"material": "Al(111) on Ti-ended PbTiO₃(100) (tetragonal perovskite structure)", "family": "metal films on ceramics with which they would react", "design": {"metal": "Al(111)", "substrate": "PbTiO3(100):Ti"}, "interface": "Al(111) on Ti-ended PbTiO₃(100) (tetragonal perovskite structure)", "metal_structure": "fcc", "model": "A clean film on a clean face, at 0 K. It is strained to a common cell with at least six of its atoms to a layer, and never to a smaller one or a multiple of that, even where the two lattices match, so it usually meets the face at many different sites. The work of adhesion is the work to part them, or twice the metal's surface energy if that is less. The contact angle follows from it by the Young–Dupré equation.", "method": "r²SCAN+rVV10 with PAW at 450 eV, in the DFT code. The learned potential PET-MAD searched for the face's reconstruction and the film's placing, and DFT relaxed the lowest that it found, with the ceramic's lower half held and the film's outer layers rigid. There is no dipole correction. Each material's crystal and surface energy, and an insulator's band edges, were calculated once beforehand, and aren't among this design's timed runs.", "check_against_measurements": {"summary": "This method failed its check. On 45 pairs that would react, changes in the work of adhesion were 1.3 J/m² from those of liquid drops, mostly read at second hand, where 0.45 was allowed and predicting none gives 0.94. Under half of the large changes had the right sign. The drops' works were divided by 0.78, for temperature. A real drop lies on the products of its reaction, while this film lies on the unreacted crystal. The angle was not scored, and the height and any barrier are unchecked.", "properties": {}}, "known_limit": "The work to part is the strained film's, while the metal's surface energy is the unstrained one. The contact angle, the cap on the work of adhesion and any interface energy therefore mix the two, and may be biased where the strain changes the film's area by over 5%, as it does in this cell. The size of that bias wasn't calculated.", "warnings": ["This face's ending names its highest atoms, or an ionic crystal's highest cation, which needn't make up its whole outer plane.", "A barrier below about 1 eV may be no barrier at all, since r²SCAN's Fermi level stops near its own conduction edge, which lies up to 0.8 eV below HSE06's.", "There is no Hubbard U, and no spin unless the metal is a magnet, so electrons that pass to the oxide's cations are poorly described.", "There is no spin–orbit coupling, which weakens the bonds of metallic bismuth, and lowers the conduction edge of a compound of lead or bismuth."], "work_of_adhesion_J_per_m2": 1.21, "work_to_part_J_per_m2": 1.21, "work_to_part_before_sides_relax_J_per_m2": 2.1, "work_to_part_by_PET_MAD_J_per_m2": 0.92, "given_back_as_sides_relax_J_per_m2": {"film": 0.21, "ceramic": 0.69}, "contact_angle_degrees": 80, "metal_surface_energy_J_per_m2": 1.03, "ceramic_surface_energy_mean_of_both_faces_J_per_m2": 1.07, "first_layer_above_highest_ceramic_atom_angstrom": 2.06, "first_layer_to_nearest_ceramic_atom": {"Al–Ti": {"least_angstrom": 2.85, "mean_angstrom": 3.05, "film_atoms": 9, "film_atoms_near_the_least": 8, "near_means_within_angstrom": 0.35}, "Al–O": {"least_angstrom": 1.82, "mean_angstrom": 2.59, "film_atoms": 9, "film_atoms_near_the_least": 4, "near_means_within_angstrom": 0.35}, "Al–Pb": {"least_angstrom": 4.16, "mean_angstrom": 4.65, "film_atoms": 9, "film_atoms_near_the_least": 3, "near_means_within_angstrom": 0.35}}, "in_the_top_angstrom_of_a_cell_of_the_bare_face": "2 O and 1 Ti", "area_angstrom2": 65.3, "film_principal_strains": [0.0573, -0.0039], "angle_as_laid_between_film_shortest_in_plane_bond_and_face_shortest_repeat_degrees": 28.5, "k_mesh": [4, 3, 1], "electron_barrier_with_HSE06_edges_eV": 0.36, "ceramic_HSE06_gap_on_its_mesh_eV": 2.93, "barrier_range_over_the_middle_atoms_eV": 0.28, "barrier_definition": "The bulk's HSE06 conduction edge, lined up on the electrostatic potential at the slab's middle atoms, less the slab's r²SCAN+rVV10 Fermi level. The range is the span of those atoms' line-ups. That span is between single sites of a thin, relaxed slab, and isn't the mean's error. In 173 test designs the innermost atoms alone moved the mean by at most about 0.25 eV.", "bulk_HSE06_and_r2SCAN_edges_seconds_on_16_CPUs": 9, "crystals": ["PbTiO₃ is indexed in P4mm, with a = 3.874 Å, c = 4.215 Å, as DFT relaxed it. It started from the Crystallography Open Database's entry 2107521, which PET-MAD relaxed first."], "structure_relaxed_by_PET_MAD": {"cell_angstrom": [[0.0, 8.43, 0.0], [-7.749, -4.215, 0.0], [0.0, 0.0, 30.109]], "elements": ["Ti", "Ti", "Ti", "Ti", "O", "O", "O", "O", "O", "O", "O", "O", "Pb", "Pb", "Pb", "Pb", "O", "O", "O", "O", "Ti", "Ti", "Ti", "Ti", "O", "O", "O", "O", "O", "O", "O", "O", "Pb", "Pb", "Pb", "Pb", "O", "O", "O", "O", "Ti", "Ti", "Ti", "Ti", "O", "O", "O", "O", "O", "O", "O", "O", "Pb", "Pb", "Pb", "Pb", "O", "O", "O", "O", "Al", "Al", "Al", "Al", "Al", "Al", "Al", "Al", "Al", "Al", "Al", "Al", "Al", "Al", "Al", "Al", "Al", "Al", "Al", "Al", "Al", "Al", "Al", "Al", "Al", "Al", "Al", "Al", "Al", "Al", "Al", "Al", "Al", "Al", "Al", "Al"], "positions_angstrom": [[-1.959, 6.37, 15.109], [-2.012, 2.392, 15.123], [-5.787, 2.14, 15.1], [-5.725, -1.812, 15.108], [-1.902, 4.607, 15.011], [-2.174, 0.591, 15.553], [-5.855, 0.381, 14.995], [-5.55, 4.814, 15.528], [-3.816, -1.649, 14.973], [-3.925, 2.547, 14.978], [0.006, 6.957, 15.428], [0.001, 2.358, 15.527], [-3.781, 0.05, 13.246], [-3.948, 4.259, 13.271], [0.007, 0.046, 13.245], [0.0, 4.265, 13.099], [-1.791, 6.914, 13.243], [-1.798, 2.5, 13.249], [-5.952, 2.699, 13.242], [-5.957, -1.72, 13.246], [-1.927, 6.502, 11.253], [-1.938, 2.26, 11.245], [-5.817, 2.288, 11.252], [-5.81, -1.958, 11.241], [-1.92, 4.728, 11.332], [-1.929, 0.492, 11.265], [-5.825, 0.514, 11.336], [-5.821, 4.706, 11.26], [-3.876, -1.588, 11.354], [-3.87, 2.625, 11.35], [0.002, 6.87, 11.256], [0.001, 2.648, 11.239], [-3.874, -0.023, 9.332], [-3.874, 4.192, 9.332], [0.0, 8.407, 9.332], [0.0, 4.192, 9.332], [-1.937, 6.824, 9.332], [-1.937, 2.609, 9.332], [-5.812, 2.609, 9.332], [-5.812, -1.606, 9.332], [-1.937, 6.447, 7.343], [-1.937, 2.232, 7.343], [-5.812, 2.232, 7.343], [-5.812, -1.983, 7.343], [-1.935, 4.669, 7.339], [-1.935, 0.454, 7.339], [-5.81, 0.454, 7.339], [-5.81, 4.669, 7.339], [-3.874, -1.585, 7.377], [-3.874, 2.63, 7.377], [-7.748, 2.63, 7.377], [-7.748, -1.585, 7.377], [-3.878, -0.216, 5.5], [-3.878, 3.999, 5.5], [-0.003, 8.214, 5.5], [-0.003, 3.999, 5.5], [-1.937, 6.834, 5.501], [-1.937, 2.619, 5.501], [-5.811, 2.619, 5.501], [-5.811, -1.596, 5.501], [-7.716, 3.102, 17.242], [-2.563, 6.101, 17.927], [-7.723, 8.95, 18.034], [-5.144, 4.642, 17.309], [-2.574, 11.725, 17.882], [-7.724, 6.351, 17.354], [-5.139, 10.337, 17.912], [-2.639, 8.844, 17.309], [-5.149, 7.504, 17.878], [-8.609, 4.689, 19.578], [-3.426, 7.517, 20.065], [-8.615, 1.953, 20.113], [-6.085, 6.052, 20.004], [-3.511, 4.681, 20.091], [-8.614, 7.444, 20.095], [-6.094, 3.334, 20.019], [-3.401, 10.279, 20.054], [-5.995, 8.902, 20.107], [-1.773, 10.317, 22.306], [-4.356, 8.912, 22.306], [-1.773, 7.507, 22.306], [-6.939, 7.507, 22.306], [-4.356, 6.102, 22.306], [-1.773, 4.697, 22.306], [-6.939, 4.697, 22.306], [-4.356, 3.292, 22.306], [-6.939, 1.887, 22.306], [-7.8, 3.292, 24.609], [-2.634, 6.102, 24.609], [-7.8, 8.912, 24.609], [-5.217, 4.697, 24.609], [-2.634, 11.722, 24.609], [-7.8, 6.102, 24.609], [-5.217, 10.317, 24.609], [-2.634, 8.912, 24.609], [-5.217, 7.507, 24.609]]}, "structure_relaxed_by_DFT": {"cell_angstrom": [[0.0, 8.43, 0.0], [-7.749, -4.215, 0.0], [0.0, 0.0, 30.109]], "elements": ["Ti", "Ti", "Ti", "Ti", "O", "O", "O", "O", "O", "O", "O", "O", "Pb", "Pb", "Pb", "Pb", "O", "O", "O", "O", "Ti", "Ti", "Ti", "Ti", "O", "O", "O", "O", "O", "O", "O", "O", "Pb", "Pb", "Pb", "Pb", "O", "O", "O", "O", "Ti", "Ti", "Ti", "Ti", "O", "O", "O", "O", "O", "O", "O", "O", "Pb", "Pb", "Pb", "Pb", "O", "O", "O", "O", "Al", "Al", "Al", "Al", "Al", "Al", "Al", "Al", "Al", "Al", "Al", "Al", "Al", "Al", "Al", "Al", "Al", "Al", "Al", "Al", "Al", "Al", "Al", "Al", "Al", "Al", "Al", "Al", "Al", "Al", "Al", "Al", "Al", "Al", "Al", "Al"], "positions_angstrom": [[-1.948, 6.346, 15.076], [-1.989, 2.368, 15.089], [-5.794, 2.113, 15.077], [-5.748, -1.828, 15.078], [-1.905, 4.57, 14.965], [-2.174, 0.58, 15.537], [-5.843, 0.34, 14.974], [-5.555, 4.81, 15.527], [-3.805, -1.677, 14.96], [-3.932, 2.516, 14.964], [0.003, 6.939, 15.441], [0.001, 2.326, 15.515], [-3.818, 0.032, 13.259], [-3.924, 4.245, 13.289], [0.009, 0.038, 13.231], [-0.006, 4.259, 13.07], [-1.783, 6.895, 13.233], [-1.804, 2.502, 13.214], [-5.961, 2.671, 13.235], [-5.937, -1.712, 13.21], [-1.928, 6.51, 11.255], [-1.938, 2.245, 11.247], [-5.815, 2.296, 11.256], [-5.81, -1.971, 11.245], [-1.911, 4.727, 11.326], [-1.923, 0.47, 11.248], [-5.831, 0.512, 11.322], [-5.825, 4.683, 11.248], [-3.875, -1.599, 11.329], [-3.871, 2.615, 11.33], [0.002, 6.871, 11.236], [0.001, 2.634, 11.215], [-3.874, -0.023, 9.332], [-3.874, 4.192, 9.332], [0.0, 8.407, 9.332], [0.0, 4.192, 9.332], [-1.937, 6.824, 9.332], [-1.937, 2.609, 9.332], [-5.812, 2.609, 9.332], [-5.812, -1.606, 9.332], [-1.937, 6.447, 7.343], [-1.937, 2.232, 7.343], [-5.812, 2.232, 7.343], [-5.812, -1.983, 7.343], [-1.935, 4.669, 7.339], [-1.935, 0.454, 7.339], [-5.81, 0.454, 7.339], [-5.81, 4.669, 7.339], [-3.874, -1.585, 7.377], [-3.874, 2.63, 7.377], [-7.748, 2.63, 7.377], [-7.748, -1.585, 7.377], [-3.878, -0.216, 5.5], [-3.878, 3.999, 5.5], [-0.003, 8.214, 5.5], [-0.003, 3.999, 5.5], [-1.937, 6.834, 5.501], [-1.937, 2.619, 5.501], [-5.811, 2.619, 5.501], [-5.811, -1.596, 5.501], [-7.729, 3.165, 17.25], [-2.566, 6.106, 17.851], [-7.703, 8.94, 17.884], [-5.197, 4.654, 17.314], [-2.583, 11.759, 17.778], [-7.735, 6.26, 17.344], [-5.121, 10.346, 17.836], [-2.614, 8.866, 17.302], [-5.14, 7.53, 17.781], [-8.662, 4.694, 19.661], [-3.45, 7.528, 19.966], [-8.609, 1.927, 19.989], [-6.116, 6.056, 19.887], [-3.59, 4.685, 19.961], [-8.621, 7.483, 19.969], [-6.13, 3.336, 19.911], [-3.412, 10.299, 19.958], [-6.027, 8.908, 20.009], [-1.786, 10.322, 22.176], [-4.368, 8.917, 22.176], [-1.786, 7.512, 22.176], [-6.951, 7.512, 22.176], [-4.368, 6.107, 22.176], [-1.786, 4.702, 22.176], [-6.951, 4.702, 22.176], [-4.368, 3.297, 22.176], [-6.951, 1.892, 22.176], [-7.812, 3.297, 24.48], [-2.646, 6.107, 24.48], [-7.812, 8.917, 24.48], [-5.229, 4.702, 24.48], [-2.646, 11.727, 24.48], [-7.812, 6.107, 24.48], [-5.229, 10.322, 24.48], [-2.646, 8.917, 24.48], [-5.229, 7.512, 24.48]]}, "notes_on_the_results": {"warnings": ["The ceramic's top, from which the height is taken, is at its highest O, and 0.32 Å above the bare face's. Of the atoms in its outer 1 Å, 4 of 8 O have risen by 0.22 to 0.47 Å and 3 of 8 O have sunk by 0.11 to 0.26 Å. The rest have kept their heights within 0.1 Å.", "By PET-MAD's energies of known phases, these two would react, by 0.61 eV an atom. This is their contact before any new phase has grown."]}, "run_times": ["search of a film's placings with PET-MAD (96 atoms): 47 s on 16 vCPUs (Intel Xeon).", "r²SCAN+rVV10 relaxation of a slab, 5 runs (36 to 96 atoms): 57 to 529 s each on 16 vCPUs (AMD EPYC, Intel Xeon).", "r²SCAN+rVV10 levels of a slab (96 atoms): 45 s on 16 vCPUs (Intel Xeon)."]}